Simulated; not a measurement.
{"material": "amorphous SiO₂/largely crystalline HfO₂ with an oxide layer of 75% La and 25% Tc", "family": "dipole layers between amorphous silica and largely crystalline hafnia", "design": {"dopant": "La", "codopant": "Tc", "share": 25}, "added_cations_1e14_per_cm2": {"La": 5.44, "Tc": 1.81}, "method": "Learned potentials made this structure. NEP89 quenched the two films, and PET-MAD relaxed them, and then, with every mass set to 25 u, melted the middle of the stack at 5000 K, held it at 3200 K for 4.5 ps, cooled it to 1400 K in 9 ps and then to 100 K, and relaxed it. r²SCAN at 500 eV (PAW, Γ point, dipole correction) then relaxed it for up to 12 steps, towards 0.12 eV/Å. Atoms tagged 0 stayed where the potentials put them, and those tagged 2 moved as one body. The undoped stacks' and crystalline oxides' values were calculated beforehand in the DFT code, with the same PAW files. A threshold shift is the vacuum step of a blank, which is the same stack with a layer of HfO₂, less this stack's. In trials with Tc alone, no chain of bonds joined the silica to the hafnia in 8 of 11 cells. The shift of such a cell is that of two separate faces with the oxide between them, and not of a bonded gate stack.", "check_against_measurements": "This method missed its check: for six elements, differences between mean shifts were 0.32 V off, where 0.25 was allowed and predicting no change gives 0.44. That supports a large change's direction, and not its size. The other quantities are unchecked. No measured shift was compared for Tc.", "limits": "There is no silicon channel, gate metal or fixed charge, and the layer was put at the interface by hand. The potentials have no explicit long-range electrostatics. PET-MAD's energies favour large dipoles more than r²SCAN's do, so it probably exaggerates differences between layers. The slab's free faces can set its gap. The melt's height is fixed by an assumed volume for each oxide, which the added thickness mostly repeats.", "note": "This is one small glass. Its step scatters from glass to glass by 0.6 to 1.2 V, depending on the layer, so only the mean of many is a prediction. A state's shares are as the DFT code divides it among the atoms, and another division would give other shares.", "zero_of_the_shifts": "The blank only adds HfO₂ to HfO₂, which should shift nothing, yet its vacuum step lies 0.26 ± 0.05 V from that of the stack with no layer, for an unknown cause. So the zero of these shifts is unsure by about that much, and those from the blank were mostly more negative than the measured ones.", "threshold_shift_of_all_cells_V": {"mean": -0.511, "standard_error": 0.071, "cells": 113, "mean_from_the_stack_with_no_layer": -0.247}, "r2SCAN": {"vacuum_step_hafnia_less_silica_eV": -1.577, "slab_gap_eV": 0.491, "highest_filled_state_shares": {"Si": 0.03, "O": 0.93, "Hf": 0.0, "La": 0.03, "Tc": 0.01}, "lowest_empty_state_shares": {"Si": 0.01, "O": 0.49, "Hf": 0.01, "La": 0.01, "Tc": 0.48}, "threshold_shift_V": 0.33, "largest_force_left_eV_per_angstrom": 0.819, "dopants": {"La": {"effective_coordination_number": 5.15, "oxygen_bond_angstrom": 2.405, "share_of_its_oxygens_on_Si": 0.32, "share_of_its_oxygens_on_Hf": 0.61}, "Tc": {"effective_coordination_number": 4.35, "oxygen_bond_angstrom": 1.77, "share_of_its_oxygens_on_Si": 0.1, "share_of_its_oxygens_on_Hf": 0.4}}, "Si_O_Si_bridges": 43, "oxygens_on_one_Si": 10, "O_O_bonds": 0}, "structure_from_the_learned_potentials": {"cell_angstrom": [10.5, 10.5, 30.0], "elements": "Si O O O O O O Si O Si O O Si O Si Si O O O O O O O Si O Si Si Si O Si O O Si O Si O O O Si Si O O O O O O Si Si O O O O O O Si Si O O O O O Si Si O O O O Si O Si O Si Hf O O Hf O O Hf Hf Hf O O Hf O O Hf O O O O O O Hf Hf O O Hf O O O O O O O O Hf O O Hf O O Hf Hf O O Hf O O O O O O Hf O Hf O O O Hf O O O Hf Hf Hf Hf O O O O O Hf Hf O O O O O O O La O La O O La La La O O O Tc La O O Tc O", "tags": "111010101010111010011001010101100011111010010110000111001101001101000001211112221112221121212212111211121112221221221211222121111212212121212222111111111111111111111111", "positions_angstrom": [[6.401, 3.48, 12.832], [2.785, 8.959, 11.9], [0.9, 5.407, 13.837], [4.388, 4.452, 6.009], [4.443, 8.617, 9.977], [7.135, 4.186, 5.942], [1.863, 1.975, 11.69], [8.097, 5.47, 6.317], [6.746, 2.043, 12.196], [2.338, 1.19, 5.753], [6.289, 1.222, 9.756], [5.652, 2.505, 7.386], [5.326, 7.303, 9.574], [6.913, 6.741, 9.749], [8.7, 4.336, 11.325], [0.326, 8.301, 8.378], [8.985, 9.22, 15.135], [5.387, 7.601, 7.987], [7.51, 8.94, 6.92], [6.316, 9.978, 11.866], [3.187, 5.962, 12.713], [2.685, 3.723, 7.721], [7.8, 0.941, 7.511], [0.882, 3.098, 10.956], [9.202, 10.196, 5.365], [5.998, 0.918, 11.318], [0.176, 9.542, 5.696], [1.605, 5.757, 12.406], [9.549, 5.746, 5.616], [3.09, 1.379, 10.78], [9.343, 5.754, 10.962], [5.148, 8.707, 5.725], [6.307, 1.23, 8.158], [0.181, 9.492, 7.31], [2.861, 9.003, 10.294], [5.143, 4.18, 12.087], [9.815, 8.055, 9.633], [4.599, 6.191, 10.531], [7.307, 5.299, 9.038], [5.132, 10.328, 5.981], [7.81, 4.34, 12.698], [1.743, 5.409, 5.781], [5.978, 4.854, 8.223], [1.515, 4.526, 11.333], [0.517, 6.892, 7.588], [3.501, 2.323, 9.539], [4.688, 5.762, 12.111], [0.481, 6.482, 6.014], [0.49, 7.967, 5.228], [2.345, 2.781, 5.296], [3.814, 0.568, 5.436], [2.634, 0.09, 9.958], [1.796, 8.397, 9.201], [9.821, 3.15, 11.401], [2.765, 4.144, 6.151], [6.256, 7.944, 6.656], [7.653, 4.114, 10.096], [5.761, 6.493, 13.095], [8.501, 5.274, 7.893], [4.383, 1.15, 11.723], [6.557, 0.323, 5.318], [7.849, 10.387, 6.249], [8.743, 7.878, 16.134], [0.873, 7.032, 11.71], [1.267, 0.123, 5.124], [0.946, 2.648, 9.383], [5.297, 0.058, 7.607], [2.272, 2.344, 8.466], [1.971, 1.234, 7.337], [5.749, 4.013, 6.832], [7.004, 6.656, 6.037], [9.858, 7.307, 11.124], [9.977, 2.219, 24.441], [10.367, 0.952, 15.699], [10.145, 4.305, 16.778], [0.783, 5.921, 20.764], [0.995, 9.118, 19.316], [3.579, 3.968, 24.868], [2.136, 7.467, 23.346], [4.727, 5.716, 24.434], [5.4, 1.884, 19.684], [8.598, 9.289, 20.055], [7.273, 2.437, 19.08], [9.975, 5.718, 24.45], [5.977, 5.717, 22.849], [6.019, 0.466, 24.815], [1.077, 2.142, 20.54], [1.625, 4.044, 21.146], [8.827, 7.47, 24.876], [1.762, 6.594, 17.18], [8.83, 0.475, 24.876], [2.021, 0.265, 21.2], [8.828, 3.967, 24.871], [4.726, 9.214, 24.44], [10.366, 9.42, 20.927], [0.726, 9.212, 22.864], [1.965, 1.846, 18.87], [5.828, 2.217, 16.164], [9.904, 7.386, 21.064], [0.77, 3.97, 24.814], [4.67, 7.935, 20.669], [10.027, 5.699, 19.216], [6.72, 0.555, 16.225], [3.254, 9.215, 23.052], [2.069, 7.44, 21.136], [7.255, 7.337, 21.186], [6.397, 9.151, 20.595], [8.506, 2.22, 23.052], [0.77, 0.468, 24.814], [7.392, 7.469, 23.343], [6.667, 8.345, 18.779], [3.578, 7.466, 24.867], [9.977, 9.218, 24.451], [8.748, 4.106, 18.204], [8.505, 9.221, 23.065], [3.251, 5.717, 23.051], [1.463, 8.533, 17.467], [0.733, 2.218, 22.859], [7.551, 3.949, 21.29], [7.488, 5.637, 18.706], [0.725, 5.721, 22.862], [3.257, 2.216, 23.058], [6.02, 3.973, 24.815], [8.346, 2.204, 20.755], [3.579, 0.465, 24.871], [3.154, 9.135, 20.23], [9.056, 6.419, 15.45], [7.415, 3.662, 16.696], [9.951, 0.897, 21.019], [7.393, 0.47, 23.348], [9.476, 8.025, 17.579], [8.504, 5.72, 23.061], [6.018, 7.463, 24.81], [8.549, 7.293, 19.429], [7.39, 3.97, 23.342], [0.486, 5.732, 15.734], [4.725, 2.217, 24.447], [4.814, 4.304, 16.797], [5.979, 2.223, 22.864], [7.077, 0.633, 21.167], [0.769, 7.469, 24.824], [5.98, 9.213, 22.857], [2.141, 3.966, 23.342], [2.142, 0.466, 23.343], [2.352, 4.465, 16.167], [6.096, 3.407, 14.407], [0.693, 10.131, 13.408], [4.678, 3.492, 20.348], [9.86, 2.99, 19.606], [4.081, 1.522, 15.275], [3.459, 5.517, 18.817], [5.483, 9.304, 16.96], [1.84, 10.079, 16.077], [7.055, 8.484, 13.33], [5.063, 9.069, 14.653], [4.753, 10.448, 20.079], [3.556, 10.162, 13.672], [6.658, 5.471, 15.52], [5.64, 5.568, 20.48], [4.372, 6.785, 16.354], [8.942, 8.084, 12.157], [0.628, 8.104, 15.53], [3.521, 5.482, 17.112], [2.354, 1.979, 16.747], [7.127, 7.809, 16.032], [3.281, 8.862, 18.206], [0.221, 9.909, 14.989], [4.71, 1.77, 17.845]]}, "structure_after_r2SCAN": {"cell_angstrom": [10.5, 10.5, 30.0], "elements": "Si O O O O O O Si O Si O O Si O Si Si O O O O O O O Si O Si Si Si O Si O O Si O Si O O O Si Si O O O O O O Si Si O O O O O O Si Si O O O O O Si Si O O O O Si O Si O Si Hf O O Hf O O Hf Hf Hf O O Hf O O Hf O O O O O O Hf Hf O O Hf O O O O O O O O Hf O O Hf O O Hf Hf O O Hf O O O O O O Hf O Hf O O O Hf O O O Hf Hf Hf Hf O O O O O Hf Hf O O O O O O O La O La O O La La La O O O Tc La O O Tc O", "tags": "111010101010111010011001010101100011111010010110000111001101001101000001211112221112221121212212111211121112221221221211222121111212212121212222111111111111111111111111", "positions_angstrom": [[6.375, 3.514, 12.695], [3.0, 8.376, 11.83], [0.929, 5.044, 13.502], [4.388, 4.452, 6.009], [4.502, 8.752, 9.877], [7.135, 4.186, 5.942], [1.846, 2.212, 11.708], [8.097, 5.47, 6.317], [6.812, 2.074, 12.11], [2.338, 1.19, 5.753], [6.268, 1.142, 9.765], [5.652, 2.505, 7.386], [5.339, 7.369, 9.559], [6.908, 6.766, 9.745], [8.687, 4.414, 11.332], [0.326, 8.301, 8.378], [9.292, 8.88, 14.908], [5.387, 7.601, 7.987], [7.51, 8.94, 6.92], [5.995, 10.032, 12.035], [3.197, 5.814, 12.62], [2.685, 3.723, 7.721], [7.8, 0.941, 7.511], [0.866, 3.216, 10.849], [9.202, 10.196, 5.365], [5.918, 0.969, 11.335], [0.176, 9.542, 5.696], [1.643, 5.712, 12.186], [9.549, 5.746, 5.616], [3.024, 1.434, 10.902], [9.259, 5.858, 11.002], [5.148, 8.707, 5.725], [6.307, 1.23, 8.158], [0.181, 9.492, 7.31], [2.909, 8.889, 10.317], [5.186, 4.215, 11.884], [9.826, 8.085, 9.634], [4.53, 6.27, 10.435], [7.298, 5.324, 9.031], [5.132, 10.328, 5.981], [7.803, 4.359, 12.722], [1.743, 5.409, 5.781], [5.978, 4.854, 8.223], [1.523, 4.678, 10.93], [0.517, 6.892, 7.588], [3.467, 2.1, 9.506], [4.703, 5.795, 11.996], [0.481, 6.482, 6.014], [0.49, 7.967, 5.228], [2.345, 2.781, 5.296], [3.814, 0.568, 5.436], [2.52, -0.031, 10.562], [1.821, 8.463, 9.172], [9.842, 3.274, 11.384], [2.765, 4.144, 6.151], [6.256, 7.944, 6.656], [7.646, 4.157, 10.113], [5.802, 6.531, 12.91], [8.501, 5.274, 7.893], [4.369, 1.382, 11.788], [6.557, 0.323, 5.318], [7.849, 10.387, 6.249], [9.038, 7.527, 15.872], [0.833, 7.047, 11.74], [1.267, 0.123, 5.124], [0.919, 2.607, 9.34], [5.297, 0.058, 7.607], [2.272, 2.344, 8.466], [1.971, 1.234, 7.337], [5.749, 4.013, 6.832], [7.004, 6.656, 6.037], [9.843, 7.378, 11.136], [10.4, 1.687, 23.996], [10.642, 0.656, 15.37], [10.452, 3.603, 16.328], [1.251, 5.366, 20.262], [1.368, 8.677, 18.941], [4.003, 3.436, 24.422], [2.56, 6.934, 22.9], [5.151, 5.184, 23.988], [5.964, 1.3, 19.272], [8.951, 8.729, 19.702], [7.84, 1.884, 18.646], [10.399, 5.186, 24.004], [6.4, 5.185, 22.403], [6.442, -0.066, 24.37], [1.554, 1.609, 20.117], [2.067, 3.503, 20.726], [9.251, 6.937, 24.431], [1.964, 6.178, 16.752], [9.254, -0.057, 24.43], [2.526, -0.224, 20.777], [9.252, 3.435, 24.426], [5.149, 8.682, 23.994], [10.716, 8.851, 20.54], [1.15, 8.68, 22.419], [2.518, 1.397, 18.468], [6.148, 1.674, 15.577], [10.337, 6.808, 20.582], [1.194, 3.438, 24.368], [5.064, 7.401, 20.251], [10.371, 5.116, 18.762], [6.89, -0.003, 15.01], [3.678, 8.683, 22.606], [2.461, 6.945, 20.717], [7.654, 6.748, 20.733], [6.796, 8.612, 20.181], [8.93, 1.687, 22.606], [1.194, -0.064, 24.369], [7.816, 6.936, 22.897], [7.065, 7.812, 18.375], [4.002, 6.934, 24.421], [10.401, 8.686, 24.006], [9.078, 3.501, 17.82], [8.929, 8.688, 22.619], [3.674, 5.185, 22.605], [1.776, 8.142, 17.086], [1.157, 1.685, 22.413], [7.992, 3.42, 20.824], [7.836, 5.123, 18.116], [1.148, 5.189, 22.417], [3.681, 1.683, 22.612], [6.443, 3.441, 24.369], [8.856, 1.672, 20.36], [4.003, -0.068, 24.425], [3.53, 8.618, 19.848], [9.389, 6.051, 15.277], [7.662, 3.072, 16.3], [10.416, 0.341, 20.596], [7.817, -0.063, 22.902], [9.868, 7.685, 17.255], [8.928, 5.188, 22.616], [6.442, 6.931, 24.365], [8.919, 6.727, 19.031], [7.814, 3.438, 22.897], [0.727, 5.149, 15.426], [5.149, 1.684, 24.001], [4.764, 3.65, 17.027], [6.403, 1.691, 22.418], [7.47, 0.152, 20.675], [1.193, 6.937, 24.378], [6.403, 8.68, 22.412], [2.565, 3.434, 22.896], [2.566, -0.067, 22.898], [2.638, 4.11, 15.738], [5.97, 3.367, 14.256], [0.987, 9.903, 13.117], [5.156, 2.943, 19.75], [10.346, 2.459, 19.199], [4.208, 1.261, 14.974], [3.26, 5.125, 18.688], [5.719, 8.969, 16.761], [2.057, 9.809, 15.846], [7.092, 8.529, 13.366], [4.91, 8.577, 14.726], [5.194, 9.88, 19.576], [3.758, 9.785, 13.381], [6.997, 5.099, 15.482], [5.958, 5.057, 20.082], [4.74, 6.192, 16.444], [8.984, 8.247, 12.146], [1.04, 7.879, 15.061], [3.654, 4.975, 16.997], [2.47, 1.693, 16.296], [7.433, 7.491, 15.734], [3.598, 8.327, 17.824], [0.475, 9.608, 14.683], [5.533, 0.964, 17.367]]}, "run_times": ["melt and quench of 2 cells with the learned potential PET-MAD, 64 runs (168 atoms): 2,134 to 11,784 s each on 4 vCPUs (AMD EPYC, Intel Xeon).", "r²SCAN relaxation, 128 runs (168 atoms): 155 to 1,141 s each on 16 vCPUs (AMD EPYC, Intel Xeon).", "HSE06 single point, 4 runs (168 atoms): 984 to 2,833 s each on 16 vCPUs (AMD EPYC, Intel Xeon)."]}